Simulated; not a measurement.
{"formula": "CaAgGe2O6", "space_group": "C2/c", "property": "band gap", "method": {"name": "HSE06, without phonons or spin–orbit coupling", "program": "dft", "known_error": "We have no test on such magnets, and in our tests on 44 magnetic insulators of 3d metals HSE06 missed the measured gap by 0.7 eV on average."}, "notes": ["Whether the gap is direct is judged in the zone of the magnetic cell, which is twice as large as the crystal's primitive cell and folds its bands.", "The remaining notes are on the crystal's structure and ground state.", "r²SCAN can choose the wrong magnetic order, or give one to a crystal that really has none."], "caution": "The crystal's structure or ground state is in some doubt; see the notes after the results.", "values": {"band_gap_eV": 2.01, "gap_type": "indirect", "least_direct_gap_eV": 2.05, "sizes_of_the_largest_moments_within_atomic_spheres_μB": {"Ag": 0.47, "O": 0.12}}, "structure": {"cell": {"a": 10.498, "b": 9.696, "c": 5.679, "beta": 108.54}, "sites": [["Ag", "4e", 0, 0.2271, 0.25], ["Ca", "4e", 0, 0.6016, 0.25], ["Ge", "8f", 0.2013, 0.0835, 0.7215], ["O", "8f", 0.1249, 0.4154, 0.1628], ["O", "8f", 0.1257, 0.2413, 0.6181], ["O", "8f", 0.1372, 0.0279, 0.9611]], "relaxed_in": "r²SCAN", "starting_structure": "a calculated one from the Alexandria database"}, "ground_state": {"method": "r²SCAN", "program": "dft", "energy_above_hull_meV_per_atom": 67, "band_gap_eV": 0.76, "magnetic_order": "antiferromagnetic", "kind_of_order_is_decided_in_this_method": false}, "notes_on_the_results": {"notes": ["The remaining notes are on the crystal's structure and ground state.", "The magnetic order is undecided, since the lowest states are too close to rank with confidence.", "The gap depends on the order: in r²SCAN and on the same k-points, another state, with a net moment of 1.0 μB per formula unit, has a gap that is 0.15 eV narrower."]}, "run_times": {"this_property": ["HSE06 single point with band energies (40 atoms, 18 k-points, bands at 8 k-points, spin-polarised): 1.9 min on 32 vCPUs (AMD EPYC)."]}}